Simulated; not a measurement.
{"formula": "Ba2LaAlTe5", "space_group": "Cmc2_1", "property": "surface energy and band edges", "of": {"face": "(0 2 1)", "terminations": ["Te, with Ba2Te at 1.11 Å, Te at 2.21 Å and La at 2.39 Å beneath it as cut", "Te, with Te at 0.40 Å and Ba at 1.41 Å beneath it as cut"]}, "method": {"name": "r²SCAN+rVV10 on a slab", "program": "dft"}, "notes": ["The slab's two sides differ, so its energy and stress are their means, and any pair of numbers is in the order of the terminations.", "The slab is bare and stoichiometric. A learned potential (PET-OMat) chose its cut.", "The values leave out spin–orbit coupling.", "The remaining notes are on the crystal's structure and ground state.", "The gap in r²SCAN+rVV10 is typically 20 to 30% too narrow, by our tests.", "With spin–orbit coupling a gap in r²SCAN+rVV10 is usually too narrow, so it needn't be nearer the real one than the gap without."], "caution": "Some of these results are doubtful; see the notes after them.", "values": {"mean_surface_energy_J_per_m2": null, "ionisation_energy_eV": null, "electron_affinity_eV": null}, "structure": {"cell": {"a": 4.556, "b": 20.293, "c": 14.33}, "sites": [["Ba", "4a", 0, 0.1202, 0], ["Ba", "4a", 0, 0.1218, 0.3522], ["La", "4a", 0, 0.2001, 0.6579], ["Al", "4a", 0, 0.442, 0.268], ["Te", "4a", 0, 0.0348, 0.6665], ["Te", "4a", 0, 0.299, 0.0056], ["Te", "4a", 0, 0.3159, 0.3202], ["Te", "4a", 0, 0.3533, 0.6757], ["Te", "4a", 0, 0.4977, 0.9256]], "relaxed_in": "r²SCAN+rVV10", "starting_structure": "a calculated one from the Alexandria database", "slab": {"atoms": 54, "thickness_A": 24.8, "surface_cell": {"a": 4.56, "b": 17.71, "gamma": 82.6}}}, "ground_state": {"method": "r²SCAN+rVV10", "program": "dft", "energy_above_hull_meV_per_atom": 14, "magnetic_order": "none"}, "notes_on_the_results": {"notes": ["As cut, the slab has an electric field inside, from a polar cut or from charge that passes between its sides, and it wasn't relaxed. Another termination of this face needn't have one. Such a field tilts a slab's levels, and makes its energy depend on its thickness. So its figures are unreliable, and none is given as a value.", "The cut breaks 11.3 Ba–Te (3.44 to 3.96 Å) bonds per nm², besides 1.3 Ba–Te (4.15 Å) contacts, for the two new faces together."], "on_the_method": {"known_error": "None applies, since it gives no value."}}, "run_times": {"this_property": ["The learned potential PET-OMat, first guess at the structure, which DFT may not use (18 atoms): 8 s on 4 vCPUs (Intel Xeon).", "The learned potential PET-OMat, screening and relaxations of candidate slabs, 4 runs (at most 128 atoms): from 52 s (1 face) to 6.1 min (14 faces) on 16 vCPUs, summing to 11 min.", "r²SCAN+rVV10 relaxation in a fixed cell, 8 runs (cell with vacuum): from 57 s (36 atoms, 8 k-points, 6 steps) to 4.7 min (144 atoms, 2 k-points, 7 steps) on 16 vCPUs, summing to 17 min.", "r²SCAN+rVV10 single point, 26 runs: from 9 s (18 atoms, 22 k-points) to 8.3 min (72 atoms, 36 k-points, cell with vacuum) on 16 vCPUs (AMD EPYC), summing to 38 min.", "r²SCAN+rVV10 single point, 2 runs (18 atoms): 32 s (20 k-points) and 42 s (30 k-points) on 4 vCPUs.", "r²SCAN+rVV10 single point with band energies, 4 runs (cell with vacuum): from 2.6 min (54 atoms, 14 k-points, bands at 18 k-points) to 10 min (144 atoms, 2 k-points, bands at 9 k-points) on 16 vCPUs (AMD EPYC), summing to 26 min.", "r²SCAN+rVV10 single point with band energies, 2 runs (18 atoms, bands at 1 k-point): 21 s (10 k-points) and 27 s (24 k-points) on 4 vCPUs.", "HSE06 single point (18 atoms, 24 k-points): 40 s on 32 vCPUs (AMD EPYC).", "HSE06 single point, 4 runs (cell with vacuum): from 2.7 min to 3.3 min (both of those: 90 atoms, 1 k-point) on 16 vCPUs (AMD EPYC), summing to 12 min.", "Together these used 28 vCPU-hours.", "These runs were for 8 cuts of its faces together."]}}